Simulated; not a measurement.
{"formula": "C3H6Cl4N3O2P3", "space_group": "Cmc2_1", "property": "band gap", "method": {"name": "HSE06, without phonons or spin–orbit coupling, but for the values that name the coupling", "program": "dft", "known_error": "In our tests on crystals of molecules or rare-gas atoms, HSE06's gap was 2 to 4.6 eV narrower than our G₀W₀'s and 3.8 narrower than one measured band gap, though 0.3 above one edge of absorption."}, "notes": ["HSE06's band edges were sought on its k-mesh, at points where the ground state's bands lie at or near their edges, and where its own levels pointed to a narrower gap. So a place that symmetry doesn't fix is usually taken from those bands, and is only rough.", "Coordinates of k are in the reciprocal axes of the conventional cell."], "values": {"band_gap_eV": 5.77, "gap_type": "direct", "valence_top_at": "near k = (0, 0.5, 0)", "conduction_bottom_at": "near k = (0, 0.5, 0)", "least_direct_gap_eV": 5.77, "band_gap_with_spin_orbit_eV": 5.77}, "structure": {"cell": {"a": 10.183, "b": 13.25, "c": 8.846}, "sites": [["C", "4a", 0, 0.0943, 0], ["C", "8b", 0.1216, 0.0352, 0.0413], ["H", "4a", 0, 0.1115, 0.8793], ["H", "4a", 0, 0.1651, 0.063], ["H", "8b", 0.1257, 0.0187, 0.1624], ["H", "8b", 0.2121, 0.0726, 0.0078], ["P", "4a", 0, 0.1326, 0.4737], ["P", "4a", 0, 0.3031, 0.6578], ["P", "4a", 0, 0.3243, 0.3476], ["O", "8b", 0.1227, 0.0608, 0.4587], ["N", "4a", 0, 0.1854, 0.6361], ["N", "4a", 0, 0.2059, 0.332], ["N", "4a", 0, 0.3731, 0.5113], ["Cl", "8b", 0.1516, 0.3437, 0.79], ["Cl", "8b", 0.1519, 0.3799, 0.2281]], "relaxed_in": "r²SCAN+rVV10", "starting_structure": "a measured one from the Crystallography Open Database"}, "ground_state": {"method": "r²SCAN+rVV10", "program": "dft", "energy_above_hull_meV_per_atom": 179, "band_gap_eV": 4.7, "magnetic_order": "none"}, "notes_on_the_results": {"notes": ["The conduction bands are as low at Γ, to within 0.01 eV.", "Spin–orbit coupling doesn't change the gap in r²SCAN on this structure, and so is taken not to change HSE06's.", "The remaining notes are on the crystal's structure and ground state.", "Its volume ends 6% smaller than in the measured structure from which it began. The calculation leaves out thermal and zero-point expansion."]}, "run_times": {"this_property": ["HSE06 single point with band energies (42 atoms, 3×3×3 k-mesh, bands at 6 k-points): 32 s on 32 vCPUs (AMD EPYC).", "r²SCAN single point (42 atoms, 16 k-points): 14 s on 4 vCPUs (AMD EPYC).", "r²SCAN single point (42 atoms, 72 k-points): 14 s on 16 vCPUs (AMD EPYC).", "r²SCAN single point with band energies, 2 runs (42 atoms, 16 k-points): 12 s (bands at 12 k-points) and 17 s (bands at 35 k-points) on 16 vCPUs.", "r²SCAN+SOC single point with band energies (42 atoms, 16 k-points, with a search for the band edges over many further k-points): 2.1 min on 16 vCPUs (Intel Xeon).", "Together these used 63 vCPU-minutes.", "Of these, the runs added for a study of the band edges with spin–orbit coupling (methods run: r²SCAN, r²SCAN+SOC) used 45 vCPU-minutes.", "A calculation may also rest on runs that weren't added for it."]}}